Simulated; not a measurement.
{"formula": "Sr2Cu6GaAl", "space_group": "R-3m", "property": "optical response and colour of a metal", "method": {"name": "r²SCAN", "program": "dft", "known_error": "In our tests on 21 metals, its reflectance near 633 nm missed the measured one by 4 percentage points in the median, but by 19 to 28 in copper, TiN and AuAl₂, and in an earlier test by 38 in VN."}, "notes": ["The spectrum is that of independent particles, without local fields or spin–orbit coupling. The free electrons' damping isn't calculated, but taken as 0.1 eV. The transitions between bands are smeared by 0.1 eV, and their lifetimes, which would smooth peaks and dips, are left out.", "A reflectance is a flat surface's at normal incidence, and the colour is that of its mirror reflection in daylight. They and ε are means over polarisations. The film is free-standing and has that mean ε, and the sunlight is AM1.5G. The sphere is far smaller than the wavelength, and a value for a range is a mean over photon energy. The dip is the lowest clear local minimum from 390 to 750 nm, and its place is only rough.", "r²SCAN puts the filled d bands of Cu too high, so any transitions from them begin too low, in a true metal by some tenths of an eV.", "The lowest plasmon is taken as the first energy at which ε₁ rises through zero with an ε₂ under 2, or under 5 if that zero is sharp. The strongest peak of energy loss can lie far higher. Over 8 eV ε₁ often grazes zero, so the plasmon can be many eV wide, and another zero could have counted. Its energy hasn't been tested against measurement."], "structure": {"cell": {"a": 6.315, "c": 16.577}, "sites": [["Sr", "6c", 0, 0, 0.2084], ["Cu", "18h", 0.1293, 0.8707, 0.6219], ["Ga", "3a", 0, 0, 0], ["Al", "3b", 0, 0, 0.5]], "relaxed_in": "r²SCAN", "starting_structure": "a calculated one from the Alexandria database"}, "values": {"unscreened_plasma_energy_of_free_electrons_eV": 3.51, "least_unscreened_plasma_energy_over_polarisations_eV": 3.23, "polarisation_of_plasmon_and_onset": "across c", "lowest_plasmon_eV": 11.18, "interband_onset_eV": null, "reflectance_percent": {"450 nm": 53, "550 nm": 69, "633 nm": 72, "650 nm": 72}, "permittivity_at_633_nm": {"ε1": -14, "ε2": 14}, "dip_in_reflectance": {"wavelength_nm": 720, "reflectance_percent": 68}, "interband_ε2": {"0.5 eV": 99, "0.75 eV": 58, "1 eV": 37, "1.25 eV": 29, "1.5 eV": 25, "2 eV": 12, "3 eV": 6.1, "5 eV": 4.5}, "plasmonic_quality_−ε1/ε2_at_633_nm": 1.0, "colour_CIELAB": {"L*": 86, "a*": -1, "b*": 13, "C*": 13}, "sunlight_absorbed_by_an_opaque_piece_percent": 33, "daylight_through_a_10_nm_film_percent": 38, "width_of_hyperbolic_range_eV": 0.0, "absorption_of_a_small_sphere_in_water_um2_per_um3": {"400 to 700 nm": 30, "700 to 1350 nm": 4.5}, "mean_interband_ε2_from_800_to_2500_nm": 45}, "ground_state": {"method": "r²SCAN", "program": "dft", "energy_above_hull_meV_per_atom": 92, "magnetic_order": "none"}, "notes_on_the_results": {"notes": ["The free electrons' plasma energy is 3.51 eV (3.6 across c and 3.2 along c). The plasmon is given for light polarised across c, where the crystal conducts best. With the transitions between bands, the lowest plasmon lies at 11.18 eV, where that polarisation's ε₁ rises through zero and ε₂, with the free electrons' part, is 0.84.", "For light polarised across c, the ε₂ of the transitions between bands is already over 1 at 0.3 eV, the lowest energy that is looked at, so no onset is given. A clear window, in which it stays under 1 just above the plasmon, is looked for only where the plasmon lies under 5 eV.", "At 633 nm, depending on the polarisation, it reflects 73% across c and 70% along c, a contrast of 3 points.", "Between 0.5 and 5 eV, a small sphere of it in water absorbs with its most prominent peak at 3.18 eV, where its cross-section for each volume is 60 μm² per μm³ and ε is −2.5 + 5.2i for the polarisation that absorbs most. By 5 eV that cross-section has risen further, to 94. The sphere's plasmon needs ε₁ near −3.5 and a small ε₂.", "From 0.71 eV to 0.87 eV, ε₁ is negative for one polarisation and positive for another. But to count as hyperbolic it has to be larger in size than ε₂ in both, and no such range is 0.05 eV wide. Within that stretch it comes nearest at 0.78 eV, where ε is −41 + 67i across c and 7.5 + 46i along c.", "The remaining notes are on the crystal's structure and ground state.", "The crystal's relaxation began in space group C2/m with 10 atoms in the primitive cell, and ended within 0.03 Å of the higher symmetry of space group R-3m."]}, "run_times": {"this_property": ["r²SCAN single point with independent-particle optics (10 atoms, 336 k-points, 144 bands, k·p interpolation between the k-points): 64 s on 16 vCPUs (Intel Xeon)."]}}